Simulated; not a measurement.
{"formula": "BiSBr", "space_group": "Pnma", "property": "orbital make-up of the electronic states", "method": {"name": "r²SCAN+rVV10, with Löwdin's projections of the states", "program": "our DFT code", "known_error": "In our tests on 61 crystals, our DFT code and VASP agreed within 0.05 eV on a centre and 1 point on a share nine times in ten, but another choice of orbitals often changes a share by 10 to 60% of itself, and typically moves a centre by 0.1 eV, or by 0.3 for an early metal's d and 0.7 for a metal's p."}, "notes": ["Our DFT code projects the states on free atoms' orbitals, made orthogonal by Löwdin's method, and our own script averages over energy, so counts and shares are approximate.", "A shell's centre is the mean energy of the middle 80% of its filled states, over all its element's atoms, and its marks are the means around their 10% and 90% points. Its count includes its share of the bonds, so a formally empty shell has one too.", "Energies are from the valence-band top, and states are counted down to −17 eV. A shell may have gaps between its marks, so its centre is a mean and needn't be a level. Weight in a distant band can pull a mark far out, and the centre too.", "The shares of the highest filled and the lowest empty state are means over any states that are degenerate with them. Those within 0.3 eV can differ, since a flatter band nearby can outweigh that state.", "The rest of the states lies in shells that aren't named, such as most elements' outer s, or in no orbital, as between the atoms.", "These states are calculated without spin–orbit coupling, which would split Bi 6p and Br 4p.", "The remaining notes are on the crystal's structure and ground state.", "Without spin–orbit coupling, the gap in r²SCAN+rVV10 of a compound of Pb, Bi or Po can be far wider than the real one, as it is in PbTe and Bi₂Te₃.", "With spin–orbit coupling a gap in r²SCAN+rVV10 is usually too narrow, so it needn't be nearer the real one than the gap without."], "values": {"filled_shells": {"Bi 6s": {"electrons_per_atom": 1.9, "centre_eV": -9.56, "lower_mark_eV": -13.2, "upper_mark_eV": -3.5}, "Bi 6p": {"electrons_per_atom": 2.1, "centre_eV": null, "lower_mark_eV": null, "upper_mark_eV": -1.1}, "S 3p": {"electrons_per_atom": 4.6, "centre_eV": -1.85, "lower_mark_eV": -4.9, "upper_mark_eV": -0.4}, "Br 4p": {"electrons_per_atom": 5.4, "centre_eV": -1.65, "lower_mark_eV": -3.5, "upper_mark_eV": -0.5}}, "shares_within_0.3_eV_of_the_valence_band_top_percent": {"S 3p": 58, "Br 4p": 29, "Bi 6s": 6, "Bi 6p": 6, "the rest": 2}, "shares_within_0.3_eV_of_the_conduction_band_bottom_percent": {"Bi 6p": 69, "Br 4p": 10, "S 3p": 6, "Bi 6s": 1, "the rest": 14}, "shares_of_the_highest_filled_state_percent": {"S 3p": 76, "Bi 6s": 10, "Bi 6p": 8, "Br 4p": 5, "the rest": 1}, "shares_of_the_lowest_empty_state_percent": {"Bi 6p": 72, "Br 4p": 8, "S 3p": 4, "Bi 6s": 1, "the rest": 16}}, "structure": {"cell": {"a": 8.23, "b": 4.06, "c": 9.821}, "sites": [["Bi", "4c", 0.1366, 0.25, 0.132], ["S", "4c", 0.3344, 0.25, 0.4483], ["Br", "4c", 0.0106, 0.25, 0.6742]], "relaxed_in": "r²SCAN+rVV10", "starting_structure": "a calculated one from the Materials Project"}, "ground_state": {"method": "r²SCAN+rVV10", "program": "our DFT code", "energy_above_hull_meV_per_atom": 0, "magnetic_order": "none"}, "notes_on_the_results": {"notes": ["Part of Bi 6p lies far down, among the s bands, which pull its lower mark down to −11.7 eV, and can pull its centre too, which comes out at −3.63 eV, so neither is given as a value."]}, "run_times": {"this_property": ["Our DFT code, r²SCAN+rVV10 single point with density of states (12 atoms, 54 k-points, 588-point k-mesh for the density of states): 25 s on 16 vCPUs (AMD EPYC)."]}}